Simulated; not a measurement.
{"formula": "C2H8N8O6", "space_group": "P-1", "property": "orbital make-up of the electronic states", "method": {"name": "r²SCAN+rVV10, with Löwdin's projections of the states", "program": "our DFT code", "known_error": "In our tests on 61 crystals, our DFT code and VASP agreed within 0.05 eV on a centre and 1 point on a share nine times in ten, but another choice of orbitals often changes a share by 10 to 60% of itself, and typically moves a centre by 0.1 eV, or by 0.3 for an early metal's d and 0.7 for a metal's p."}, "notes": ["Our DFT code projects the states on free atoms' orbitals, made orthogonal by Löwdin's method, and our own script averages over energy, so counts and shares are approximate.", "A shell's centre is the mean energy of the middle 80% of its filled states, over all its element's atoms, and its marks are the means around their 10% and 90% points. Its count includes its share of the bonds, so a formally empty shell has one too.", "What a shell has below the lowest energy that is counted, as in the 2s bands of N, O and F, is left out, so its count can be short.", "Energies are from the valence-band top, and states are counted down to −12 eV. A shell may have gaps between its marks, so its centre is a mean and needn't be a level. Weight in a distant band can pull a mark far out, and the centre too.", "The shares of the highest filled and the lowest empty state are means over any states that are degenerate with them. Those within 0.3 eV can differ, since a flatter band nearby can outweigh that state.", "The rest of the states lies in shells that aren't named, such as most elements' outer s, or in no orbital, as between the atoms."], "caution": "The crystal's structure or ground state is in some doubt; see the notes after the results.", "values": {"filled_shells": {"C 2p": {"electrons_per_atom": 2.1, "centre_eV": -5.58, "lower_mark_eV": -9.9, "upper_mark_eV": -1.1}, "H 1s": {"electrons_per_atom": 0.4, "centre_eV": -8.06, "lower_mark_eV": -9.9, "upper_mark_eV": -3.4}, "O 2p": {"electrons_per_atom": 4.5, "centre_eV": -4.04, "lower_mark_eV": -9.0, "upper_mark_eV": -1.5}, "N 2p": {"electrons_per_atom": 2.9, "centre_eV": -6.06, "lower_mark_eV": -9.5, "upper_mark_eV": -1.4}}, "shares_within_0.3_eV_of_the_valence_band_top_percent": {"N 2p": 51, "O 2p": 27, "C 2p": 20, "the rest": 2}, "shares_within_0.3_eV_of_the_conduction_band_bottom_percent": {"O 2p": 45, "N 2p": 44, "C 2p": 8, "the rest": 3}, "shares_of_the_highest_filled_state_percent": {"N 2p": 51, "O 2p": 26, "C 2p": 21, "the rest": 1}, "shares_of_the_lowest_empty_state_percent": {"N 2p": 46, "O 2p": 44, "C 2p": 7, "the rest": 2}}, "structure": {"cell": {"a": 3.881, "b": 7.33, "c": 14.834, "alpha": 95.66, "beta": 91.93, "gamma": 100.64}, "sites": [["C", "2i", 0.0374, 0.2184, 0.2598], ["C", "2i", 0.157, 0.307, 0.1831], ["H", "2i", 0.2353, 0.8276, 0.2229], ["H", "2i", 0.2987, 0.4227, 0.6201], ["H", "2i", 0.3421, 0.1371, 0.5283], ["H", "2i", 0.3327, 0.2751, 0.4407], ["H", "2i", 0.3422, 0.673, 0.4744], ["H", "2i", 0.3732, 0.7801, 0.043], ["H", "2i", 0.3581, 0.1134, 0.868], ["H", "2i", 0.5076, 0.6513, 0.123], ["O", "2i", 0.1421, 0.7996, 0.158], ["O", "2i", 0.1964, 0.3667, 0.0365], ["O", "2i", 0.1786, 0.3788, 0.5572], ["O", "2i", 0.1976, 0.9317, 0.5908], ["O", "2i", 0.2155, 0.8572, 0.9309], ["O", "2i", 0.4075, 0.8696, 0.3248], ["N", "2i", 0.0421, 0.2703, 0.0921], ["N", "2i", 0.2298, 0.9317, 0.7441], ["N", "2i", 0.2392, 0.3156, 0.3305], ["N", "2i", 0.3336, 0.995, 0.6683], ["N", "2i", 0.396, 0.2718, 0.5104], ["N", "2i", 0.4184, 0.4523, 0.2098], ["N", "2i", 0.4397, 0.7768, 0.1106], ["N", "2i", 0.4609, 0.4541, 0.2973]], "relaxed_in": "r²SCAN+rVV10", "starting_structure": "a measured one from the Crystallography Open Database"}, "ground_state": {"method": "r²SCAN+rVV10", "program": "our DFT code", "energy_above_hull_meV_per_atom": 555, "magnetic_order": "none"}, "notes_on_the_results": {"notes": ["The remaining notes are on the crystal's structure and ground state.", "In our tests on crystals of molecules, so narrow a gap in r²SCAN+rVV10 was typically 25 to 40% narrower than HSE06's, which may itself be too narrow."]}, "run_times": {"this_property": ["Our DFT code, r²SCAN+rVV10 single point with density of states (48 atoms, 84 k-points, 480-point k-mesh for the density of states): 78 s on 16 vCPUs (AMD EPYC)."]}}